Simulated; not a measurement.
{"formula": "BiCrGeO6", "space_group": "P4_2nm", "property": "band gap", "method": {"name": "HSE06, without phonons or spin–orbit coupling, but for the values that name the coupling", "program": "dft", "known_error": "In our tests on 44 magnetic insulators of 3d metals, HSE06 missed the measured gap, mostly an edge of absorption, by 0.7 eV on average, and was usually too wide."}, "notes": ["That is with the moments along c, and is only an estimate, since a magnet's band edges may be other states in the two methods.", "The remaining notes are on the crystal's structure and ground state.", "r²SCAN+U can choose the wrong magnetic order, or give one to a crystal that really has none."], "values": {"band_gap_eV": 1.83, "gap_type": "indirect", "valence_top_at": "M", "conduction_bottom_at": "Γ", "least_direct_gap_eV": 1.97, "least_direct_gap_at": "Γ", "band_gap_with_spin_orbit_eV": 1.86, "sizes_of_the_largest_moments_within_atomic_spheres_μB": {"Cr": 2.44}}, "structure": {"cell": {"a": 4.622, "c": 9.208}, "sites": [["Bi", "2a", 0, 0, 0], ["Cr", "2a", 0, 0, 0.3327], ["Ge", "2a", 0, 0, 0.6667], ["O", "4c", 0.1795, 0.1795, 0.5056], ["O", "4c", 0.1956, 0.1956, 0.8194], ["O", "4c", 0.206, 0.206, 0.1741]], "relaxed_in": "r²SCAN+U (U = 1 eV on Cr)", "starting_structure": "a calculated one from the Alexandria database"}, "ground_state": {"method": "r²SCAN+U", "program": "dft", "energy_above_hull_meV_per_atom": 97, "band_gap_eV": 0.63, "band_gap_with_spin_orbit_eV": 0.66, "magnetic_order": "antiferromagnetic"}, "notes_on_the_results": {"notes": ["The gap with spin–orbit coupling is HSE06's, plus the 0.03 eV that the coupling adds to the gap in r²SCAN+U on this structure.", "The coupling changes the ground state's gap by at most a third, and on average narrows its direct gaps by under a third of the least one, so the bands are taken not to be inverted by it."]}, "run_times": {"this_property": ["HSE06 single point with band energies (18 atoms, 75 k-points, bands at 5 k-points, spin-polarised): 57 s on 16 vCPUs (AMD EPYC)."]}}